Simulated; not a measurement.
{"formula": "YbS", "space_group": "Fm-3m", "property": "relaxed structure and ground state", "method": {"name": "PBEsol", "program": "dft", "in_general": "The crystal is relaxed with density functional theory in a plane-wave PAW code, using PBEsol, a GGA functional, with spin. DFT starts from a learned potential's guess (PET-MAD or PET-OMat) where that lies near the starting structure, and from the starting structure too where the guess goes far. A few collinear magnetic orders are tried wherever a moment survives, and the relaxation keeps the starting symmetry unless such an order lowers it. All this is at 0 K, for perfectly ordered crystals, without zero-point energy, spin–orbit coupling, a Hubbard U or long-range dispersion forces.", "caveats": ["PBEsol puts Yb's filled 4f levels too high, which narrows the gap of a compound of divalent Yb or closes it, and its volume can be 10% too small."]}, "notes": ["PBEsol puts Yb's filled 4f levels too high, which narrows the gap of a compound of divalent Yb or closes it, and its volume can be 10% too small."], "caution": "Some of these results are doubtful; see the notes after them.", "structure": {"cell": {"a": 5.465}, "sites": [["Yb", "4a", 0, 0, 0], ["S", "4b", 0.5, 0.5, 0.5]], "relaxed_in": "PBEsol", "starting_structure": "a measured one from the Crystallography Open Database", "before_relaxation": {"space_group": "Fm-3m", "cell": {"a": 5.677}, "sites": [["Yb", "4a", 0, 0, 0], ["S", "4b", 0.5, 0.5, 0.5]]}}, "values": {"volume_Å3_per_atom": 20.41, "density_g_per_cm3": 8.35, "formation_energy_eV_per_atom": -2.227, "band_gap_eV": 0.0, "magnetic_order": "none"}, "measured": ["Measured at an unlisted temperature: a = 5.677 Å (Valence Instab. Relat. Narrow-Band Phenom., Proc. Int. Conf., page 61, 1977; COD 1538573). The relaxed volume is 10.8% smaller."], "notes_on_the_results": {"notes": ["Relaxed YbS: space group Fm-3m, 2 atoms in the primitive cell, 20.41 Å³ per atom, 8.35 g/cm³", "Neighbours: Yb has 6 S at 2.73 Å [YbS₆ octahedron]. S has 6 Yb at 2.73 Å. The shortest Yb–Yb distance is 3.86 Å.", "Formation energy: −2.227 eV per atom, from fcc Yb (space group Fm-3m) and orthorhombic S₈ (space group Fddd).", "Magnetism: no moments. No lower state came from starting with parallel spins.", "Band gap (PBEsol): none, as the valence and conduction bands overlap, by at least 0.18 eV. The density of states at the Fermi level, averaged over about 0.1 eV, is 0.55 per eV per atom. But PBEsol puts ytterbium's filled 4f states too high, which often closes a gap. The electrons here nearly fill whole bands, so the real crystal may well be a semiconductor."], "on_the_method": {"caveats": ["The density of states at the Fermi level, averaged over about 0.1 eV, is 0.55 per eV per atom. But PBEsol puts ytterbium's filled 4f states too high, which often closes a gap."]}}, "run_times": {"this_calculation": ["PBEsol single point, 4 runs (2 atoms): from 1 s (11×11×11 k-mesh, light settings) to 4 s (11×11×11 k-mesh, spin-polarised, light settings) on 4 vCPUs (Intel Xeon), summing to 9 s.", "PBEsol relaxation, 2 runs (2 atoms): 6 s (12×12×12 k-mesh, 5 steps) and 8 s (17×17×17 k-mesh, 4 steps) on 4 vCPUs (Intel Xeon).", "PBEsol single point with band energies (2 atoms, 10×10×10 k-mesh, bands at 177 k-points): 2 s on 4 vCPUs (Intel Xeon).", "Together these used 1.7 vCPU-minutes."]}}